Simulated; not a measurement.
{"formula": "CsNpBS4", "space_group": "P2_1/m", "property": "relaxed structure and formation energy", "method": {"name": "r²SCAN", "program": "dft", "known_error": "On compounds of Pa to Cm in our tests, with or without rVV10, it missed over 50 measured formation enthalpies by 0.07 to 0.08 eV per atom and 147 volumes by 2.2% on average."}, "notes": ["A learned potential took the relaxation's first steps, and DFT finished it. No distortion of lower symmetry was looked for, except any that an order of spins or orbitals brings, so the crystal may be unstable against one.", "The values with spin–orbit coupling rest on a further run, with no atom moved and the spins started along c. All the others leave it out. With Pa to Cm we haven't tested the coupling's effect on the formation energy against measurement, and it can differ much between functionals and between programs.", "The hull is built from a list of measured and predicted phases of these elements, in the same method. Most of those were relaxed by a learned potential and then loosely by DFT, which in a few left the potential's cell as it was.", "In our tests the cohesive energies of Th to Cm missed by up to 1 eV per atom.", "A label such as S1 counts that element's sites, in the structure's order.", "Our list of phases has no other structure of this formula, so none was compared.", "A partly filled 5f shell has several states in r²SCAN, and a calculation can end in one that is up to 0.1 eV per atom above the lowest, with another gap and another ranking of the magnetic orders.", "The moments on neptunium are the spins alone, without the orbital moment, which opposes the spin and is usually as large or larger. The real moments on neptunium, and their order, may be quite different, or they may vanish.", "Neptunium has no stable isotope, so this crystal is radioactive.", "r²SCAN can choose the wrong magnetic order, or give one to a crystal that really has none."], "caution": "Some of these results are doubtful; see the notes after them.", "values": {"formation_energy_eV_per_atom": -1.38, "energy_above_hull_meV_per_atom": 26, "cohesive_energy_eV_per_atom": 4.67, "band_gap_eV": 0.8, "gap_is_direct": true, "least_direct_gap_eV": 0.8, "density_g_per_cm3": 4.92, "volume_Å3_per_atom": 24.52, "magnetic_order": "ferromagnetic", "kind_of_order_is_decided_in_this_method": false, "net_moment_μB_per_formula_unit": 3.0, "formation_energy_with_spin_orbit_eV_per_atom": -1.375, "band_gap_with_spin_orbit_eV": 0.75, "dimensions_of_bonding": 3, "is_polar": false, "nearest_neighbours_Å": {"B–S": 1.91, "Np–S": 2.67, "Cs–S": 3.44}, "neighbours": {"Cs": "11 S at 3.44 to 4.26 Å", "Np": "8 S (6 at 2.67 to 2.81 and 2 at 3.34 Å) [1 more S at 3.54 Å]", "B": "4 S (1 at 1.91 and 3 at 1.94 Å)", "S1": "1 B at 1.94 Å, 3 Np (1 at 2.73 and 2 at 3.34 Å) and 1 Cs at 3.48 Å", "S2": "1 B at 1.91 Å, 1 Np at 2.67 Å and 4 Cs (2 at 3.44, 1 at 3.84 and 1 at 3.90 Å)", "S3": "1 B at 1.94 Å, 2 Np at 2.77 and 2.81 Å and 3 Cs (1 at 3.62, 1 at 3.80 and 1 at 4.26 Å)"}, "shortest_distances_of_other_pairs_Å": {"Np–B": 3.14, "Cs–B": 3.87}, "lowest_mixture_of_other_formulas": [{"formula": "Np3S5", "space_group": "Pnma", "share_of_atoms": 0.381, "formation_energy_eV_per_atom": -2.105, "structure_is_from": "the Materials Project"}, {"formula": "CsBS2", "space_group": "R-3c", "share_of_atoms": 0.381, "formation_energy_eV_per_atom": -1.04, "structure_is_by_analogy": true}, {"formula": "CsBS3", "space_group": "P2_1/c", "share_of_atoms": 0.238, "formation_energy_eV_per_atom": -0.874, "structure_is_by_analogy": true}], "energy_above_that_mixture_meV_per_atom": 26}, "structure": {"cell": {"a": 6.036, "b": 6.41, "c": 9.234, "beta": 106.06}, "sites": [["Cs", "2e", 0.2295, 0.25, 0.4345], ["Np", "2e", 0.6886, 0.25, 0.9539], ["B", "2e", 0.1485, 0.25, 0.8359], ["S", "2e", 0.1582, 0.25, 0.0479], ["S", "2e", 0.8395, 0.25, 0.7077], ["S", "4f", 0.3191, 0.0072, 0.8005]], "relaxed_in": "r²SCAN", "before_relaxation": {"source": "a calculated one from the Alexandria database", "space_group": "P2_1/m", "cell": {"a": 5.94, "b": 6.415, "c": 9.328, "beta": 105.41}, "sites": [["Cs", "2e", 0.225, 0.25, 0.434], ["Np", "2e", 0.6877, 0.25, 0.9532], ["B", "2e", 0.1462, 0.25, 0.8382], ["S", "2e", 0.1585, 0.25, 0.0489], ["S", "2e", 0.835, 0.25, 0.7079], ["S", "4f", 0.3174, 0.006, 0.8025]]}}, "notes_on_the_results": {"notes": ["Through its 8 S, Np shares edges with 4 Np and 4 B, and corners with 2 Np. Through its 4 S, B shares edges with 4 Np. That count leaves out Cs.", "The formation energy is relative to bcc Cs, α-Np, α-rhombohedral B and orthorhombic S₈.", "The magnetic order is undecided, since the lowest states are too close to rank with confidence.", "The band gap is direct, at Γ. Both edges of the gap belong to the majority spin. r²SCAN puts the filled 5f levels of neptunium too high and the empty ones too low, so the real gap may be much wider than r²SCAN's."]}, "run_times": {"relaxation_and_ground_state": ["The learned potential PET-OMat, first guess at the structure, which DFT may not use (14 atoms): 6 s on 4 vCPUs (AMD EPYC).", "r²SCAN single point, 7 runs (14 atoms): from 37 s (36 k-points, light settings) to 99 s (48 k-points, spin-polarised, light settings) on 4 vCPUs (Intel Xeon), summing to 9.0 min.", "r²SCAN single point, 11 runs (spin-polarised): from 13 s (28 atoms, 18 k-points, light settings) to 86 s (14 atoms, 120 k-points) on 16 vCPUs, summing to 7.0 min.", "r²SCAN relaxation (14 atoms, 60 k-points, spin-polarised, 8 steps): 4.1 min on 16 vCPUs (Intel Xeon).", "r²SCAN single point with band energies, 3 runs (14 atoms, spin-polarised): from 30 s (36 k-points, bands at 16 k-points) to 90 s (120 k-points, bands at 22 k-points) on 16 vCPUs, summing to 2.9 min.", "r²SCAN+SOC single point with band energies (14 atoms, 36 k-points, bands at 16 k-points): 5.3 min on 16 vCPUs (Intel Xeon).", "Together these used 5.7 vCPU-hours."]}}